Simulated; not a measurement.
{"property": "migration barrier of a dopant or an impurity", "host": "ZrSiO4", "host_structure": "zircon-type", "guest": "Ru", "defect": "interstitial Ru", "charge": 1, "unpaired_electrons": 1, "choice_of_charge": "A rough first look in r²SCAN tried the charges +4, +3, +2 and +1. This one was taken as the lowest of those over part of the gap. It needn't be the stable one at a given Fermi level.", "definition": "The highest point of the lowest path that was found on which the guest can travel without end in at least one direction, counted from the defect's lowest form (a form is a relaxed local minimum), at a fixed charge and spin. As for diffusion in equilibrium, the path needn't pass through that form, though a guest that starts there has to get out of it first. The guest may take a host atom's site while that atom stays beside it (within 3.3 Å for the lowest form, unless the path has a lower one, and about 4.7 Å on the way, or 0.3 Å more in the larger cell). It leaves out the energy to form the defect, and any trapping at others.", "method": "Plane-wave PAW DFT in our DFT code, on the host's r²SCAN lattice, with the supercell fixed and all atoms free. Forms were relaxed from many starts and joined by climbing-image elastic bands, in r²SCAN at 420 eV, in 96 sites with one mean-value k-point. The search then went on from its low forms and hops in 324 sites with the Γ point. In all it took 144 relaxations and 84 bands in r²SCAN. r²SCAN's barrier is from single points on the deciding structures, at 520 eV with one mean-value k-point. HSE06's adds to each of those the change from r²SCAN to HSE06 in the 96-site cell, where both relaxed the forms and the bands. HSE06 had no search of its own. The number of unpaired electrons was held, and a path on which it changes could be lower. A charged cell has a uniform background, and no correction, which would nearly cancel in a barrier. There is no zero-point, thermal, spin–orbit or added dispersion term.", "known_errors": "Against measured barriers of interstitials, r²SCAN missed 13 in covalent semiconductors, mostly silicon, by 0.11 eV on average (at worst 0.75 too low); 5 of H, Li and He in TiO₂, SnO₂ and In₂O₃ by 0.42 eV on average (at worst 1.15 too low); and 10 loosely measured ones, most in nitrides, by 0.43 eV on average (at worst 1.15 too low). HSE06 did about as well. None was of a halogen or in HfO₂, ZrO₂ or Al₂O₃, and a measured barrier can include trapping or be along a harder direction. The search can miss a lower form or path. A second one, with other random starts and twice the effort, moved 3 of 97 barriers by over 0.1 eV. VASP, on the same structures, came within 0.02 eV of 18 r²SCAN barriers of closed-shell defects in hosts with a gap, on average, and 0.11 at worst.", "doubts": ["Some of these results are doubtful; see the notes after them."], "migration_barrier_eV": {"r2SCAN": 1.38, "HSE06": 1.36}, "r2SCAN_barrier_is_for_travel": "at least along [0 0 1], by a path that became the lowest only with the final single points", "directions": {"about": "These are r²SCAN's as relaxed, and those by extent count from form A. Directions and planes are in the conventional cell, and stand for their equivalents, which together may span more dimensions than one path does. All but the lowest had a lighter search, and so are upper bounds.", "r2SCAN_barriers_by_extent_of_travel_eV": {"along [0 0 1]": 1.38, "in all three dimensions": 3.21}}, "path": {"about": "Structures and energies here are r²SCAN's as relaxed, before the final single points, and energies count from form A. A letter stands for all of a form's copies by symmetry, and a hop may be taken either way. Up to five of the lowest forms are listed, with those on the path. Other atoms than those named may lie well off their sites.", "forms": {"A": {"r2SCAN_energy_eV": 0.0, "is": "Ru between the sites. Nearest to the guest are 6 O at 2.05 to 2.47 Å and 2 Si at 2.49 to 2.52 Å."}, "B": {"r2SCAN_energy_eV": 1.68, "is": "Ru between the sites. Nearest to the guest are 6 O at 2.03 to 2.50 Å, 1 Si at 2.43 Å and 1 Zr at 2.45 Å."}, "C": {"r2SCAN_energy_eV": 2.92, "is": "Ru between the sites. Nearest to the guest are 4 O at 2.03 to 2.14 Å, 2 Si at 2.23 Å and 2 O at 2.43 to 2.44 Å."}}, "hops": [{"hop": 1, "between": ["A", "A"], "largest_moves": "Ru by 1.4 Å", "r2SCAN_energies_along_it_eV": [0.0, 0.27, 1.4, 0.38, 0.0], "is_the_highest": true, "its_moments_or_occupations_change_on_the_way": true}], "a_sequence_of_hops_that_repeats": [1], "at_the_highest_saddle": "Nearest to the guest are 4 O at 2.09 to 2.18 Å, 1 Si at 2.51 Å and 2 O at 2.56 Å.", "in_HSE06": "Its value is from another path than this one, which comes close in r²SCAN."}, "other_spins_with_energies_over_this_lowest_form": [{"unpaired_electrons": 3, "lowest_form_eV": {"r2SCAN": 0.96, "HSE06": 0.99}, "top_of_its_path_eV": {"r2SCAN": 1.0, "HSE06": 1.02}}], "r2SCAN_as_relaxed_by_sites_in_the_supercell_eV": {"96": 1.38, "324": 1.38, "96, for the larger cell's form and saddle": 1.52}, "structures": {"about": "The cells are the host's r²SCAN ones. The atoms are those within 4.5 Å of the guest, in Å from it, as r²SCAN relaxed them. The saddle needn't lie beside the lowest form.", "space_group": "I4_1/amd (141)", "conventional_cell_ang": [[6.624, 0.0, 0.0], [0.0, 6.624, 0.0], [0.0, 0.0, 5.988]], "supercell_ang": [[-9.935, 9.935, 8.982], [9.935, -9.935, 8.982], [9.935, 9.935, -8.982]], "lowest_form": ["Ru 0.00 0.00 0.00", "O 2.01 -0.28 0.22", "O -2.02 -0.27 -0.34", "O -0.46 -1.43 1.57", "O 0.42 1.74 -1.24", "O -0.46 1.98 1.15", "O 0.47 -1.54 -1.88", "Si 1.75 -1.56 -0.84", "Si -1.84 -1.58 0.68", "Zr 1.73 1.92 0.73", "Zr -1.76 1.92 -0.83", "O 1.66 0.62 2.59", "Zr 1.71 -1.50 2.19", "O 1.70 -2.72 0.28", "O -1.68 0.61 -2.71", "O -1.75 -2.72 -0.44", "Zr -1.72 -1.51 -2.35", "Si -1.70 1.87 2.19", "Si 1.67 1.81 -2.32", "O -2.91 1.88 1.11", "O 2.87 1.89 -1.23", "O -1.68 0.61 3.22", "O -2.93 -1.59 1.83", "O 1.68 0.59 -3.37", "O 2.91 -1.57 -1.95", "O 1.64 3.95 0.27", "O -1.69 3.96 -0.41", "O 0.41 -1.47 4.05", "Zr -1.70 -1.47 3.72", "O 3.78 1.86 1.11", "O 1.69 3.06 2.63", "O -3.81 1.86 -1.24", "O -1.68 3.05 -2.74", "Si 1.65 1.83 3.68", "O 3.77 -1.51 1.78", "Zr 1.66 -1.50 -3.84", "O -0.46 -1.47 -4.22"], "highest_saddle": ["Ru 0.00 0.00 0.00", "O 0.33 -2.03 0.39", "O 0.39 1.84 0.93", "O 1.77 0.49 -1.07", "O -2.08 0.45 -0.47", "Si 1.73 1.81 -0.05", "O -0.55 -1.60 -1.92", "O -1.73 -0.46 1.84", "Zr -1.91 -1.81 -0.04", "Si 1.57 -1.72 1.46", "Zr 1.62 -1.76 -1.57", "Zr -1.86 1.71 1.47", "Si -1.83 1.67 -1.55", "O 1.53 -0.46 2.50", "O -0.55 1.62 -2.56", "O 2.77 -1.69 0.36", "O -1.79 2.87 -0.46", "O 2.84 1.74 1.09", "O 1.66 2.94 -1.18", "O -0.54 1.64 3.32", "Zr 1.58 1.66 2.99", "O 1.55 -0.45 -3.43", "Si -1.77 -1.68 2.94", "Zr 1.56 1.67 -3.07", "Si -1.76 -1.66 -3.03", "O -1.84 -2.91 1.89", "O -3.00 -1.74 -1.98", "O 1.61 -2.90 2.56", "O -1.79 -3.83 -0.47", "O 1.60 -3.81 -1.16", "O -3.93 -1.69 0.38", "O -3.00 1.70 -2.66", "O -0.54 -1.69 4.00", "O -3.91 1.69 1.06", "O -1.78 -0.44 -4.09", "O 3.66 -1.68 -1.98"]}, "notes_on_the_results": {"doubts": ["If the spin changes on the way, to 3 unpaired electrons, the barrier in r²SCAN could be as low as 1.00 eV. The crossing between the spins wasn't calculated.", "If the spin changes on the way, to 3 unpaired electrons, the barrier in HSE06 could be as low as 1.02 eV. The crossing between the spins wasn't calculated."]}, "warnings_in_any_run_including_those_set_aside": {"cutoff_below_recommended": "The cutoff of 420 eV is below the recommended 500 eV.", "changed_orbitals": "An atom's p, d or f electrons moved to other orbitals or atoms between two SCF runs.", "lost_moment": "An atom or the cell lost its initial magnetic moment.", "changed_spin": "The magnetic moment of an atom or the cell changed by 0.2 Bohr magnetons between two SCF runs.", "neb_electronic_states": "The barrier may be based on energies from two different electronic states.", "neb_end_point": "The last end point is at least 2.098 eV higher than another geometry on the same side of the energy maximum, so the barrier from this end point is underestimated."}, "run_times": ["a first look at one charge, with several r²SCAN relaxations side by side, in our DFT code (97 atoms): 378 s on 16 vCPUs (AMD EPYC).", "a stretch of the search, which is many r²SCAN relaxations and elastic bands, in our DFT code, 5 runs (97 atoms): 992 to 6,656 s each on 16 vCPUs (AMD EPYC).", "r²SCAN single point, in our DFT code, 6 runs (97 atoms): 20 to 26 s each on 16 vCPUs (AMD EPYC).", "a stretch of the search, which is many r²SCAN relaxations and elastic bands, in our DFT code, 2 runs (325 atoms): 3,282 to 3,315 s each on 32 vCPUs (AMD EPYC).", "r²SCAN single point, at the higher cutoff and on the finer mesh, in our DFT code, 6 runs (325 atoms): 222 to 250 s each on 16 vCPUs (AMD EPYC).", "relaxations in r²SCAN and then in HSE06, in our DFT code, 2 runs (97 atoms): 237 to 247 s each on 16 vCPUs (AMD EPYC).", "elastic bands in r²SCAN and then in HSE06, with their ends' relaxations, in our DFT code, 4 runs (97 atoms): 931 to 1,271 s each on 16 vCPUs (AMD EPYC).", "HSE06 single point, in our DFT code, 2 runs (97 atoms): 113 to 139 s each on 16 vCPUs (AMD EPYC)."]}